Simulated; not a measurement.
{"formula": "(H3O)SbF6", "space_group": "I2_13", "property": "orbital make-up of the electronic states", "method": {"name": "r²SCAN+rVV10, with Löwdin's projections of the states", "program": "our DFT code", "known_error": "In our tests on 61 crystals, our DFT code and VASP agreed within 0.05 eV on a centre and 1 point on a share nine times in ten, but another choice of orbitals often changes a share by 10 to 60% of itself, and typically moves a centre by 0.1 eV, or by 0.3 for an early metal's d and 0.7 for a metal's p."}, "notes": ["Our DFT code projects the states on free atoms' orbitals, made orthogonal by Löwdin's method, and our own script averages over energy, so counts and shares are approximate.", "A shell's centre is the mean energy of the middle 80% of its filled states, over all its element's atoms, and its marks are the means around their 10% and 90% points. Its count includes its share of the bonds, so a formally empty shell has one too.", "What a shell has below the lowest energy that is counted, as in the 2s bands of N, O and F, is left out, so its count can be short.", "Energies are from the valence-band top, and states are counted down to −12 eV, or −17 for Sb 5s. A shell may have gaps between its marks, so its centre is a mean and needn't be a level. Weight in a distant band can pull a mark far out, and the centre too.", "The shares of the highest filled and the lowest empty state are means over any states that are degenerate with them. Those within 0.3 eV can differ, since a flatter band nearby can outweigh that state.", "The rest of the states lies in shells that aren't named, such as most elements' outer s, or in no orbital, as between the atoms.", "These states are calculated without spin–orbit coupling, which would split Sb 5p.", "The remaining notes are on the crystal's structure and ground state.", "In a crystal of molecules, the gap in r²SCAN+rVV10 was typically 35 to 45% narrower than by G₀W₀ in our tests."], "values": {"filled_shells": {"Sb 5s": {"electrons_per_atom": 0.6, "centre_eV": -6.7, "lower_mark_eV": -7.3, "upper_mark_eV": -5.9}, "Sb 5p": {"electrons_per_atom": 0.8, "centre_eV": -3.47, "lower_mark_eV": -3.9, "upper_mark_eV": -2.1}, "O 2p": {"electrons_per_atom": 4.9, "centre_eV": -4.12, "lower_mark_eV": -6.9, "upper_mark_eV": -0.6}, "H 1s": {"electrons_per_atom": 0.4, "centre_eV": -6.59, "lower_mark_eV": -7.3, "upper_mark_eV": -4.8}, "F 2p": {"electrons_per_atom": 5.6, "centre_eV": -1.41, "lower_mark_eV": -3.9, "upper_mark_eV": -0.3}}, "shares_within_0.3_eV_of_the_valence_band_top_percent": {"F 2p": 96, "O 2p": 3}, "shares_within_0.3_eV_of_the_conduction_band_bottom_percent": {"Sb 5s": 47, "F 2p": 28, "H 1s": 12, "O 2p": 1, "Sb 5p": 1, "the rest": 12}, "shares_of_the_highest_filled_state_percent": {"F 2p": 91, "O 2p": 9, "the rest": 1}, "shares_of_the_lowest_empty_state_percent": {"Sb 5s": 46, "F 2p": 26, "H 1s": 14, "the rest": 13}}, "structure": {"cell": {"a": 9.943}, "sites": [["Sb", "8a", 0.2489, 0.2489, 0.2489], ["O", "8a", -0.0059, -0.0059, -0.0059], ["H", "24c", 0.0459, 0.4465, 0.9247], ["F", "24c", 0.1032, 0.1492, 0.3144], ["F", "24c", 0.1008, 0.3576, 0.8038]], "relaxed_in": "r²SCAN+rVV10", "starting_structure": "a measured one from the Crystallography Open Database"}, "ground_state": {"method": "r²SCAN+rVV10", "program": "our DFT code", "energy_above_hull_meV_per_atom": 0, "magnetic_order": "none"}, "notes_on_the_results": {"notes": ["The remaining notes are on the crystal's structure and ground state.", "Its volume ends 5% smaller than in the measured structure from which it began. The calculation leaves out thermal and zero-point expansion."]}, "run_times": {"this_property": ["Our DFT code, r²SCAN+rVV10 single point with density of states (44 atoms, 4×4×4 k-mesh, 8×8×8 k-mesh for the density of states): 59 s on 16 vCPUs (Intel Xeon)."]}}